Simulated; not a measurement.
{"formula": "Sr2Cu(PO4)2", "space_group": "C2/m", "property": "band gap", "method": {"name": "HSE06, without phonons or spin–orbit coupling", "program": "dft", "known_error": "In our tests on nine magnetic oxides of copper, HSE06's gap was always wider than the measured one, by 1.4 eV on average."}, "notes": ["Whether the gap is direct is judged in the zone of the magnetic cell, which is twice as large as the crystal's primitive cell and folds its bands.", "Excitations within a partly filled d shell can absorb light far below this gap.", "The remaining notes are on the crystal's structure and ground state.", "r²SCAN can choose the wrong magnetic order, or give one to a crystal that really has none."], "structure": {"cell": {"a": 11.536, "b": 5.081, "c": 6.579, "beta": 106.51}, "sites": [["Sr", "4i", 0.3286, 0, 0.2837], ["Cu", "2a", 0, 0, 0], ["P", "4i", 0.3576, 0, 0.7913], ["O", "4i", 0.2289, 0, 0.6401], ["O", "4i", 0.451, 0, 0.6695], ["O", "8j", 0.1301, 0.2546, 0.0612]], "relaxed_in": "r²SCAN", "starting_structure": "a calculated one from the Materials Project"}, "values": {"band_gap_eV": 4.19, "gap_type": "indirect", "least_direct_gap_eV": 4.26, "sizes_of_the_largest_moments_within_atomic_spheres_μB": {"Cu": 0.76}}, "ground_state": {"method": "r²SCAN", "program": "dft", "energy_above_hull_meV_per_atom": 0, "band_gap_eV": 1.88, "magnetic_order": "antiferromagnetic"}, "run_times": {"this_property": ["HSE06 single point with band energies (26 atoms, 24 k-points, bands at 5 k-points, spin-polarised): 5.5 min on 16 vCPUs (AMD EPYC)."]}}